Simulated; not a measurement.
{"material": "amorphous Si₅₀Al₂₉Zr₂₁ oxide", "nominal_atomic_percent": {"Al": 10.16, "O": 64.97, "Si": 17.51, "Zr": 7.36}, "how_its_cells_were_made": "The learned potential PET-MAD-S 1.6 cooled 6 melts of about 98 atoms (starting temperature 3900 to 4000 K) at 86 to 88 K/ps, with its pressure corrected to DFT's, to 45% of their starting temperature, and then to 300 K in a few ps. VASP, in r²SCAN+rVV10 without spin, then relaxed each glass's atoms and volume at 0 K. Springs kept the hot anions from pairing. So fast a quench leaves more disorder than a real glass has, and the composition may really crystallise or unmix.", "cell": "Number 2 of 6. One cell's values scatter about the glass's.", "atoms_in_the_cell": {"Al": 10, "O": 63, "Si": 17, "Zr": 7}, "structure": {"method": "A learned potential's quench, last relaxed in r²SCAN+rVV10 by our DFT code.", "cubic_cell_side_angstrom": 10.76, "positions_angstrom": {"Al": [[0.29, 0.53, 4.62], [6.06, 3.96, 4.58], [4.08, 7.82, 0.3], [6.95, 8.92, 10.52], [8.5, 10.57, 9.17], [6.96, 8.4, 2.68], [9.54, 9.36, 1.35], [1.8, 8.5, 4.68], [7.0, 8.13, 7.27], [10.23, 9.0, 6.53]], "O": [[1.23, 5.86, 7.58], [9.79, 10.3, 5.33], [6.24, 2.02, 2.03], [10.13, 9.87, 8.04], [9.57, 0.07, 2.25], [10.37, 1.93, 3.74], [6.4, 2.32, 7.37], [7.11, 4.31, 9.05], [6.81, 4.43, 1.19], [1.49, 10.13, 4.26], [4.77, 4.15, 3.42], [2.58, 8.39, 0.95], [9.78, 9.78, 10.38], [1.12, 1.12, 6.03], [0.67, 7.88, 9.18], [3.49, 8.85, 5.19], [3.27, 1.41, 4.55], [4.1, 0.0, 9.63], [4.04, 0.7, 1.68], [8.59, 1.44, 8.56], [5.82, 2.24, 4.86], [2.08, 7.48, 3.35], [2.73, 1.39, 7.89], [8.47, 8.59, 6.34], [4.78, 4.31, 8.09], [9.68, 4.06, 8.51], [0.74, 7.99, 5.97], [0.25, 2.03, 8.28], [10.02, 5.84, 0.27], [5.49, 9.0, 3.41], [10.4, 4.53, 2.7], [0.91, 3.98, 0.27], [5.38, 8.98, 0.45], [4.62, 6.27, 1.22], [6.26, 6.56, 7.95], [4.95, 0.28, 6.52], [1.76, 3.56, 6.66], [10.53, 5.06, 5.56], [1.43, 10.5, 9.74], [7.94, 8.68, 1.21], [0.62, 1.69, 1.35], [2.54, 2.03, 10.37], [8.09, 9.12, 3.78], [5.51, 2.39, 9.91], [7.37, 0.29, 5.74], [8.81, 2.58, 1.64], [3.7, 7.41, 9.42], [5.93, 8.27, 5.93], [7.4, 9.03, 8.75], [6.05, 5.03, 5.91], [2.39, 9.5, 7.46], [8.66, 6.56, 8.64], [4.54, 6.71, 4.15], [1.55, 6.02, 1.58], [6.9, 6.67, 2.51], [9.3, 2.74, 6.24], [7.26, 10.73, 10.48], [3.84, 6.45, 6.82], [2.24, 5.26, 4.86], [0.03, 8.27, 1.81], [6.79, 6.6, 10.53], [2.73, 3.26, 2.04], [7.62, 3.8, 3.64]], "Si": [[1.78, 2.71, 0.84], [9.51, 2.56, 7.88], [9.99, 1.58, 2.12], [0.28, 9.46, 9.35], [0.23, 5.07, 1.3], [1.43, 2.12, 7.24], [7.26, 5.9, 9.12], [4.92, 8.2, 4.67], [1.3, 5.02, 6.14], [7.34, 3.18, 2.06], [2.69, 0.7, 9.43], [8.22, 9.81, 5.18], [1.49, 7.69, 1.84], [5.92, 3.24, 8.63], [6.24, 5.95, 1.25], [6.12, 1.29, 6.14], [5.11, 5.56, 7.1]], "Zr": [[4.23, 2.07, 3.04], [3.08, 0.01, 5.99], [5.39, 0.68, 0.23], [3.3, 5.57, 3.2], [10.43, 5.76, 9.07], [9.6, 3.76, 4.47], [2.54, 7.6, 7.92]]}}, "density": {"method": "The volume that VASP's r²SCAN+rVV10 gave after the learned potential's quench.", "known_error": "It was 4% from the measured density (root mean square) in 45 oxide glasses and dense films.", "g_per_cm3": 3.19}, "thermal_conductivity": {"method": "Calculated by the harmonic theory of Allen and Feldman, in r²SCAN+rVV10 without spin, by our plane-wave PAW DFT code. That relaxed the cell's atoms again at its volume, to 0.003 eV/Å, and found its force constants by perturbation theory, at 500 eV and Γ. They were interpolated to 4×4×4 wavevectors, with the long-ranged forces of the Born charges. A mode's diffusivity sums its couplings to the others by the heat flux, and we gave that sum's delta function a Gaussian's standard deviation of 1.4 meV, which is four spacings of the lower half of the modes. The modes have Bose–Einstein statistics, and the structure is frozen at every temperature. Anharmonicity, the long free paths of sound waves, any electrons' heat and a film's interfaces are left out.", "known_error": "It usually reads low, and it failed its check on films. For about 55 bulk oxide glasses at room temperature, it gave a median 0.8 of the measured value, and 0.65 to 1.1 for eight in ten. About a quarter of those were measured as diffusivities, which we multiplied by our own heat capacities. For 19 oxide and nitride films the median was 0.8 too, but that range was 0.5 to 1.6, and it predicted the changes between one laboratory's films no better than assuming none. In–Zn and In–Ga–Zn oxides read 0.45 to 0.75, and no oxide of Hf or Zr could be checked. Other temperatures are nearly unchecked, and the cold values can be much lower still, as Si₃N₄'s was at 100 K.", "at_300_k_w_per_m_k": 0.938, "along_x_y_and_z_at_300_k_w_per_m_k": [0.942, 0.922, 0.95], "by_temperature_w_per_m_k": {"100 K": 0.45, "150 K": 0.636, "200 K": 0.768, "250 K": 0.865, "300 K": 0.938, "400 K": 1.04, "500 K": 1.1, "600 K": 1.14}}, "dielectric_response": {"method": "Perturbation theory in r²SCAN+rVV10 by our DFT code, on a shifted 2×2×2 mesh, with the ions' part from the harmonic modes at Γ. One soft mode can dominate that part in a cell.", "known_error": "These weren't themselves checked against measurements. In 356 oxide cells both constants were a median 2% above those of a method in VASP, whose static constant erred by about 25% against measured oxides. That one was 1.6 to 1.8 times too high for five of nine films with much La or Zr, and only 0.4 to 0.6 of the four highest measured constants, those of Nb₂O₅, SrTa₂O₆, LaLuO₃ and a bismuth borate.", "electronic_dielectric_constant": 2.85, "static_dielectric_constant": 7.51, "mean_born_charges_e": {"Al": 2.81, "O": -1.88, "Si": 3.41, "Zr": 4.63}}, "run_times": ["r²SCAN+rVV10 relaxation, perturbation theory with a field and Allen–Feldman sums in our DFT code (97 atoms): 409 s on 16 vCPUs (AMD EPYC)."]}